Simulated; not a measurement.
{"formula": "BiIrO4", "space_group": "P2_1/c", "property": "Mössbauer parameters", "of": {"nucleus": "193Ir"}, "method": {"name": "r²SCAN", "program": "dft", "known_error": "These runs use the DFT code's usual PAW data, as the ground state did."}, "notes": ["The hyperfine field rests on the calculated magnetic order, leaves out its orbital and dipolar parts, which can be as large, and isn't given as a value. It has hardly been tested at this nucleus, and may be several times off.", "Spin–orbit coupling is left out, which can move the gradients at and beside Bi and Ir. In our tests it moved some heavy elements' by next to nothing, and Bi's in Bi₂Se₃ by over half.", "The gradients are those of the magnetic state, whose order, uneven filling of the orbitals or slight distortion can give a site a gradient or an asymmetry that the structure's symmetry forbids.", "The gradient at Ir depends on how its open d shell is filled, which spin–orbit coupling, left out here, can change. In our tests on four salts of Fe with nearly degenerate d orbitals, the splittings were mostly 1.6 to 3 times too large.", "Where the asymmetry is near 1, the signs and Vzz's axis say little.", "The remaining notes are on the crystal's structure and ground state.", "Without a U, r²SCAN can turn an insulating oxide or halide with moments into a metal.", "The magnetic orders were compared without spin–orbit coupling, which is strong on Ir, and can change which is lowest.", "r²SCAN can give a metal moments that are too large, or that the real one lacks, and can choose the wrong order."], "caution": "The crystal's structure or ground state is in some doubt; see the notes after the results.", "structure": {"cell": {"a": 7.541, "b": 5.465, "c": 7.455, "beta": 99.46}, "sites": [["Bi", "4e", 0.1668, 0.2228, 0.3864], ["Ir", "4e", 0.3383, 0.7321, 0.2013], ["O", "4e", 0.1145, 0.5384, 0.1836], ["O", "4e", 0.1897, 0.0113, 0.1268], ["O", "4e", 0.3381, 0.633, 0.9483], ["O", "4e", 0.4367, 0.092, 0.7993]], "relaxed_in": "r²SCAN", "starting_structure": "a calculated one from the Alexandria database"}, "values": {"sites": {"Ir": {"isomer_shift_mm_per_s": -0.49, "quadrupole_splitting_mm_per_s": -1.65, "Vzz_1e21_V_per_m2": -9.65, "asymmetry": 0.83, "Vzz_axis": "at 41° to its shortest bond (to O)", "contact_hyperfine_field_T": null}}}, "ground_state": {"method": "r²SCAN", "program": "dft", "energy_above_hull_meV_per_atom": 28, "magnetic_order": "antiferromagnetic", "kind_of_order_is_decided_in_this_method": false}, "notes_on_the_results": {"notes": ["The parameters are for atoms at rest. Velocities are for the γ ray of 73 keV. The splitting has the sign of eQVzz, for the ground level's tabulated quadrupole moment Q of +751 mb (Stone, IAEA, INDC(NDS)-0833, 2021).", "At Ir the calculation gives a contact hyperfine field of size 26.4 T.", "By Löwdin's projections in the DFT code, Ir's d orbitals hold 6.85 electrons, and dxy + dx²−y² − (dxz + dyz)/2 − dz² is −0.03, with z along the axis of Vzz. These counts move charge from anions to cations, so they compare only between sites with like neighbours, and to about 0.03 electron. A positive imbalance makes Vzz more positive, but uneven p orbitals, which aren't counted, often outweigh it.", "The isomer shift is against Ir metal, from the density at the nucleus by a straight line that is fitted to the measured shifts of 7 sites. So few sites make the known error itself unsure, and five of them are complex ions, which we calculated in salts of our own choice.", "The remaining notes are on the crystal's structure and ground state.", "The magnetic order is undecided, since the lowest states are too close to rank with confidence."]}, "run_times": {"this_property": ["r²SCAN single point with electric field gradients (24 atoms, 648 k-points, spin-polarised): 4.9 min on 16 vCPUs (Intel Xeon).", "r²SCAN single point with electric field gradients on a coarser k-mesh as a check (24 atoms, 300 k-points, spin-polarised): 2.5 min on 16 vCPUs (Intel Xeon).", "r²SCAN single point (24 atoms, 336 k-points, spin-polarised): 2.1 min on 16 vCPUs (AMD EPYC).", "Together these used 2.5 vCPU-hours."]}}